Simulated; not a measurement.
{"formula": "CaLaMn2O6", "space_group": "P2_1/m", "property": "magnetic ground state among collinear orders", "method": {"name": "r²SCAN+U (U = 1.7 eV on Mn)", "program": "dft", "known_error": "On oxides and halides with a U in our tests, it told rightly whether a magnet has a net moment or is an antiferromagnet in 158 of 184, missed measured ordered moments by 0.3 μB on average, and gave an order to 10 of 11 that really have none. Its competing phases and elements may have used any of our builds. Put on one zero, their energies agreed within 0.13 meV per atom in nine of ten, but about one magnetic run in fifty ended in another state."}, "notes": ["The moments are spins alone, and a site's is that within a sphere whose radius is about 0.4 of its atom's shortest bond.", "A label such as Mn1 counts that element's sites, in the structure's order.", "The polarisation is averaged over about 0.1 eV."], "caution": "Some of these results are doubtful; see the notes after them.", "structure": {"cell": {"a": 5.415, "b": 7.695, "c": 5.408, "beta": 90.02}, "sites": [["Ca", "2e", 0.0049, 0.25, 0.475], ["La", "2e", 0.4958, 0.25, 0.9798], ["Mn", "2a", 0, 0, 0], ["Mn", "2d", 0.5, 0, 0.5], ["O", "2e", 0.5661, 0.25, 0.4909], ["O", "2e", 0.947, 0.25, 0.0279], ["O", "4f", 0.2238, 0.0413, 0.7228], ["O", "4f", 0.2813, 0.0221, 0.2189]], "relaxed_in": "r²SCAN+U (U = 1.7 eV on Mn)", "starting_structure": "a calculated one from the Alexandria database"}, "values": {"magnetic_order": "ferromagnetic", "kind_of_order_is_decided_in_this_method": true, "net_moment_μB_per_formula_unit": 7.0, "magnetisation_T": 0.72, "site_moments_μB": {"Mn1": 3.12, "Mn2": 3.11}, "spin_polarisation_at_fermi_level_percent": 100, "whole_band_gap_of_the_insulating_spin_eV": 3.4, "list_of_orders": [{"order": "parallel spins", "energy_meV_per_magnetic_atom": 0}, {"order": "spins opposed in 1/4 of the Mn1–Mn2 pairs at 3.82 Å, none of the Mn1–Mn1 pairs at 3.85 Å, none of the Mn2–Mn2 pairs at 3.85 Å and half of the Mn1–Mn1 pairs at 5.41 Å", "energy_meV_per_magnetic_atom": 37}, {"order": "spins opposed in none of the Mn1–Mn2 pairs at 3.82 Å, half of the Mn1–Mn1 pairs at 3.85 Å, half of the Mn2–Mn2 pairs at 3.85 Å and none of the Mn1–Mn1 pairs at 5.41 Å", "energy_meV_per_magnetic_atom": 45}, {"order": "spins opposed in all of the Mn1–Mn2 pairs at 3.82 Å, all of the Mn1–Mn1 pairs at 3.85 Å, all of the Mn2–Mn2 pairs at 3.85 Å and none of the Mn1–Mn1 pairs at 5.41 Å", "energy_meV_per_magnetic_atom": 314}]}, "ground_state": {"method": "r²SCAN+U", "program": "dft", "energy_above_hull_meV_per_atom": 0}, "notes_on_the_results": {"notes": ["By their coarse meshes of k-points, the list's energies can be several meV off.", "The pairs that O bridges at over 140° are Mn–O–Mn at 3.83 Å (158 to 163°) and 3.85 Å (159 to 161°).", "This is the lowest state found from 26 collinear starts. The list's distances and energies, per Mn, are from rougher runs with fewer k-points, on the structure relaxed from parallel spins. With the two compared states relaxed and with the full k-points, the best other state (spins opposed in half of the Mn1–Mn2 pairs at 3.82 Å, none of Mn1–Mn1 at 3.85 Å, none of Mn2–Mn2 at 3.85 Å and all of Mn1–Mn1 at 5.41 Å) lies 27 meV per Mn higher. The list leaves out further states, from +55 up.", "The best other state, which lay at +55 meV per Mn in the rougher runs, has relaxed into a structure that differs from the ground state's by a strain of up to 2.4% and shifts of up to 0.05 Å. A start with parallel spins that is relaxed from there reaches no clearly lower form.", "The electrons with a U may settle in several states, and this is the lowest that a search found in this cell.", "It is a half-metal, with its gap in the minority spin.", "The crystal comes out as a metal with its U, which suits insulators: a U favours moments, and an order of charges or orbitals that would open a gap can be missed."]}}